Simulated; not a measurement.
{"formula": "SrCuTeF", "space_group": "P4/nmm", "property": "self-trapping of a carrier as a small polaron", "of": {"carrier": "hole"}, "method": {"name": "r²SCAN supercell at one k-point, searched from several distortions in PBEsol, with the carrier's self-interaction avoided by taking its energy from an orbital of the distorted, neutral cell and its forces from a run with a twentieth of it", "program": "VASP 6.6.1, with our DFT code for the permittivities", "known_error": "In 34 cases in oxides and halides, of which only three were free holes, it agreed with measurement on whether a carrier traps itself."}, "notes": ["A starting distortion around a single atom was calculated for Cu, Te and F, and for no other element.", "The values leave out spin–orbit coupling.", "The remaining notes are on the crystal's structure and ground state.", "r²SCAN puts Cu's and Ag's filled d levels too high, so such a compound's gap is typically 0.6 to 1.1 eV too narrow, and can close.", "With spin–orbit coupling a gap in r²SCAN is usually too narrow, so it needn't be nearer the real one than the gap without."], "values": {"trapping_energy_eV": 0.0}, "structure": {"origin_choice": 2, "cell": {"a": 4.24, "c": 9.206}, "sites": [["Sr", "2c", 0.25, 0.25, 0.3542], ["Cu", "2a", 0.75, 0.25, 0], ["Te", "2c", 0.25, 0.25, 0.8262], ["F", "2b", 0.75, 0.25, 0.5]], "relaxed_in": "r²SCAN", "starting_structure": "a calculated one from the Materials Project"}, "ground_state": {"method": "r²SCAN", "program": "our DFT code", "energy_above_hull_meV_per_atom": 11, "magnetic_order": "none"}, "notes_on_the_results": {"notes": ["The supercell has 48 atoms, and its images lie 9.5 Å apart. In that cell, at one mean-value k-point, away from Γ, VASP relaxed six starting distortions with PBEsol, in which none bound the hole, and then the likeliest of them with r²SCAN. In r²SCAN, at that k-point, the undistorted cell's highest filled orbital is 55% on Cu and 42% on Te, counting only what lies within spheres about the atoms.", "No self-trapped hole was found. From the likeliest starting structure it spread too far to count as localised in both functionals, even when the forces that it exerts on the atoms were artificially increased. So the trapping energy is given as 0. A large polaron, wider than the cell, isn't ruled out."]}, "run_times": {"this_property": ["Our DFT code, r²SCAN single point (8 atoms, 64 k-points): 6 s on 4 vCPUs (AMD EPYC).", "Our DFT code, r²SCAN DFPT Γ-point phonons, permittivity and Born charges with their ground state (8 atoms, 100 k-points, further k-points of its own for the field's response): 28 s on 16 vCPUs (AMD EPYC)."]}}